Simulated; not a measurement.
{"title": "On bare β-Ga₂O₃(010), NbCl₅ hands one Cl to one Ga atom, while the rest of it bonds to an O atom", "sort": "barrier of a ligand's transfer to an oxide", "process": "A model of a step in thermal atomic layer etching. Materials and reagents are varied systematically, so this pair needn't be a known or workable etch.", "equation": "O* + NbCl₅ → O–NbCl₄* + Cl*", "notation": "A star marks what is bound to the surface. Each gas is the one written molecule, though some would condense or form dimers, as those of Al and Ga do strongly.", "surface": "bare β-Ga₂O₃(010). The reacting atom is one of the top Ga atoms, chosen for its low coordination. It starts with 3 O as neighbours. Only paths that hand the ligand to that atom were searched.", "series": [{"series": "On oxides, NbCl₅ hands one Cl to a metal atom, while the rest of it bonds to an O atom", "what_changes": "the surface", "here": "bare β-Ga₂O₃(010)"}, {"series": "On bare β-Ga₂O₃(010), a reagent hands one Cl to one Ga atom, while the rest of it bonds to an O atom", "what_changes": "the reagent", "here": "NbCl₅"}], "method": {"slab": "The slab was cut from the bulk crystal, with 6 planes, of which the lowest 2 are held. Its back is bare and relaxed. For this record DFT relaxed all but the 40 held atoms of the slab's 120 (Ga₄₈O₇₂), in a periodic cell of 11.59 by 12.21 Å at 104° (1.37 nm²) that is 27.5 Å high.", "dft": "Plane-wave PAW DFT, with a cutoff of 540 eV (around which the plane waves fade out), the Γ point alone, Gaussian smearing of 0.02 eV and a dipole correction. Each gas is one molecule in a box, at the same cutoff. Structures were converged on r²SCAN+rVV10's own forces, to 0.03 eV/Å unless a doubt says otherwise, by our optimiser, in which a learned potential only chooses the next point. Each energy is then a single point with a search for lower electronic states, magnetic ones included. The values in HSE06-D3(BJ), rev-vdW-DF2 and RPBE are such single points on r²SCAN+rVV10's structures, and not those methods' own minima or saddles. RPBE has no dispersion term, so can put a state that dispersion binds, as it does a large adsorbed molecule, far too high.", "search": "Paths were searched with the potential PET-MAD (PET-MAD-S 1.6, learned from r²SCAN without spin), with D3(BJ) added. From 40 choices of reacting atoms it relaxed 221 poses with the bonds half made, tried to climb from 35 of them to saddles, and drove the bonds from 20 other starts, and found 16 paths, repeats included. The choices were of these sorts: Nb goes to a bridging O of the same Ga atom; Nb goes to a bridging O that isn't bonded to that Ga atom. 3 of the lowest paths were then tried in DFT. The record gives one that runs downhill from the gas if there is one, and otherwise the lowest, preferring those without side reactions. Each saddle has a negative curvature in DFT, and was followed down on both sides. A lower path, or another reaction altogether, may exist. Any barrier between the gas and the path's start wasn't searched for in DFT.", "zero_point_terms": "They are harmonic, from the vibrations of 11 atoms at and around the reacting bonds, with all the others held.", "warnings": "The optimiser's points go through the program's interface for dynamics, which can warn of a trajectory's energy whenever the search jumps to an unrelated structure. A real change of electronic state at a given structure shows against its single point, and is then listed as a doubt."}, "known_errors": ["This sort of step hasn't been checked against measurements on surfaces.", "A search with twice the effort and another seed led DFT to a highest saddle or a product over 0.1 eV lower in 8 of 28 repeated cases (by up to 1.19 eV), and to another sort of outcome in 3. On bare oxides alone, it found a lower one in 4 of 7. A finer k-mesh changed 14 cases' energies by 0.003 eV on average (0.4% of their mean size), and by at most 0.01.", "Molecules and crystals passed our check of the changes between like cases, against measured or tabulated enthalpies, which include the vibrations that these energies lack. r²SCAN+rVV10's mean errors, with their shares of the enthalpies' mean size, were 0.17 eV (5%) for 19 sublimations of halides, 0.10 eV (9%) for 13 gaseous dimers and adducts, 0.31 eV (33%) for 9 gas reactions that each exchange two to four F for Cl (half of it from InF₃ alone) and 0.33 eV (35%) for 4 reactions that form gaseous acetylacetonates. In the first two groups its values mostly lie above the enthalpies. On r²SCAN+rVV10's structures the four shares were 4, 8, 50 and 52% in HSE06-D3(BJ); 11, 10, 39 and 46% in rev-vdW-DF2; 43, 42, 41 and 53% in RPBE; 4, 5, 35 and 24% in ωB97M-V.", "Energies are electronic ones, extrapolated to no smearing, with no zero-point, thermal or entropy terms and no spin–orbit coupling. They hold for this slab and coverage, and the slab's size wasn't varied for this case.", "Products in which the halogen has also taken the site of one of the surface's O weren't sought, so the series leave out the few that turned up. "], "doubts": ["Some of these results are doubtful; see the notes after them."], "reacting_bonds": {"site_and_mechanism": "Nb goes to a bridging O of the same Ga atom", "bonds_to_form": ["Cl125–Ga104", "Nb121–O111"], "bonds_to_break": ["Nb121–Cl125"], "bonds_free_to_break_or_stay": ["O111–Ga104"]}, "outcome": "One saddle was found on the path.", "values": [{"quantity": "barrier", "definition": "The energy of the saddle less that of the path's start.", "eV": {"r²SCAN+rVV10": 0.0, "HSE06-D3(BJ)": 0.01, "rev-vdW-DF2": 0.01, "RPBE": 0.06}, "agreement": "The slab's 3 methods with dispersion span 0.01 eV.", "zero_point_term_to_add_eV": {"r²SCAN+rVV10": 0.0}}, {"quantity": "saddle's energy from the gas", "definition": "The energy of the saddle less that of the reactants apart. It's negative where the saddle lies below the gas's level.", "eV": {"r²SCAN+rVV10": -3.64, "HSE06-D3(BJ)": -3.74, "rev-vdW-DF2": -3.06, "RPBE": -1.34}, "agreement": "The slab's 3 methods with dispersion agree on the sign, and span 0.68 eV, or 19% of r²SCAN+rVV10's value. RPBE, without dispersion, has the same sign as r²SCAN+rVV10.", "zero_point_term_to_add_eV": {"r²SCAN+rVV10": 0.03}}, {"quantity": "reverse barrier", "definition": "The energy of the saddle less that of the path's end.", "eV": {"r²SCAN+rVV10": 0.84, "HSE06-D3(BJ)": 0.97, "rev-vdW-DF2": 0.79, "RPBE": 0.86}, "agreement": "The slab's 3 methods with dispersion span 0.18 eV, or 21% of r²SCAN+rVV10's value.", "zero_point_term_to_add_eV": {"r²SCAN+rVV10": -0.01}}, {"quantity": "adsorption energy", "definition": "The energy of the path's start less that of the reactants apart. It's negative where the gas binds. That state is a chemically bound adduct, with Nb121–O111 formed. Only places near the reacting sites were searched.", "eV": {"r²SCAN+rVV10": -3.64, "HSE06-D3(BJ)": -3.75, "rev-vdW-DF2": -3.07, "RPBE": -1.39}, "agreement": "The slab's 3 methods with dispersion agree on the sign, and span 0.68 eV, or 19% of r²SCAN+rVV10's value. RPBE, without dispersion, has the same sign as r²SCAN+rVV10.", "zero_point_term_to_add_eV": {"r²SCAN+rVV10": 0.03}}, {"quantity": "reaction energy", "definition": "The energy of the path's end less that of the reactants apart. It's negative where the step releases energy. The product is the minimum in which this path ends, and may not be the lowest.", "eV": {"r²SCAN+rVV10": -4.48, "HSE06-D3(BJ)": -4.71, "rev-vdW-DF2": -3.85, "RPBE": -2.2}, "agreement": "The slab's 3 methods with dispersion agree on the sign, and span 0.86 eV, or 19% of r²SCAN+rVV10's value. RPBE, without dispersion, has the same sign as r²SCAN+rVV10.", "zero_point_term_to_add_eV": {"r²SCAN+rVV10": 0.04}}], "rate_constants": {"about": "log₁₀ of rates in s⁻¹ over one saddle at one site, by harmonic transition-state theory. Each takes its method's energies, and r²SCAN+rVV10's quantum vibrations of the atoms that the zero-point terms cover, with those under 50 cm⁻¹ raised to that. The spread is that of the methods with dispersion. It isn't the whole error, since tunnelling, other paths, anharmonic motion and the other atoms' entropy are left out. None is given where a barrier is too low for the theory, or from a molecule that the method binds by under 3kT. They haven't been checked against measurements, and aren't rates of growth or etching.", "tables": [{"of": "Backwards from the path's end over the saddle.", "rates": [{"celsius": 150, "log10_per_second": {"r²SCAN+rVV10": 2.8, "HSE06-D3(BJ)": 1.2, "rev-vdW-DF2": 3.3, "RPBE": 2.4}, "spread_in_decades": 2.1}, {"celsius": 250, "log10_per_second": {"r²SCAN+rVV10": 4.7, "HSE06-D3(BJ)": 3.4, "rev-vdW-DF2": 5.1, "RPBE": 4.4}, "spread_in_decades": 1.7}, {"celsius": 350, "log10_per_second": {"r²SCAN+rVV10": 6.0, "HSE06-D3(BJ)": 4.9, "rev-vdW-DF2": 6.3, "RPBE": 5.7}, "spread_in_decades": 1.4}]}]}, "notes": ["In the potential, 1 of the 16 paths that were found reached the product with no saddle.", "The bond Nb121–O111 is already made at the path's start, so the reagent is chemically bound there, and any barrier to that bond's forming is unknown.", "A separate search found a lower product, at -5.22 eV in r²SCAN+rVV10. A second Cl has largely left its centre there, so it isn't this equation's, whose own lowest is unknown."], "states": {"about": "All of these are r²SCAN+rVV10's, unless a key names another method. An atom's number is its place in the cell, and a bonded neighbour is any atom within about 1.3 times the sum of the covalent radii, which at a saddle can be a mere contact. Energies count from the surface before the step, with any arriving gas far away. An imaginary wavenumber is from DFT's curvature along a direction that the optimiser's model gave, so its size is a lower limit. A slab's gap and edges are those of the whole thin slab at its k-points, surface states and underside included, so they aren't the material's own. Where a molecule has no bound empty level, its LUMO is a state of its box. The dipole is the whole cell's, and is positive where its positive end is on top.", "in_order": [{"state": "the surface before the step", "is": "a minimum", "lengths_Å": {"O111–Ga104": 1.73}, "bonded_neighbours_Å": {"Ga104": "O111 1.73, O116 1.79, O98 1.83", "O111": "Ga104 1.73, Ga85 1.85"}, "bader_charges_e": {"Ga104": 1.85, "O111": -1.24}, "gap_eV": {"r²SCAN+rVV10": 1.92, "HSE06-D3(BJ)": 3.11}, "band_edges_from_the_vacuum_eV": {"r²SCAN+rVV10": {"highest_filled": -6.41, "lowest_empty": -4.48}, "HSE06-D3(BJ)": {"highest_filled": -7.19, "lowest_empty": -4.08}}, "dipole_e_Å": 0.0}, {"state": "the arriving gas", "is": "a molecule of NbCl₅", "lengths_Å": {"Nb121–Cl125": 2.27}, "bonded_neighbours_Å": {"Nb121": "Cl125 2.27, Cl124 2.27, Cl126 2.27, Cl123 2.32, Cl122 2.32", "Cl125": "Nb121 2.27"}, "bader_charges_e": {"Nb121": 2.41, "Cl125": -0.47}, "homo_lumo_gap_eV": {"r²SCAN+rVV10": 3.18, "HSE06-D3(BJ)": 4.05}}, {"state": "the path's start", "is": "a minimum", "energy_eV": -3.64, "lengths_Å": {"Cl125–Ga104": 2.21, "Nb121–O111": 1.88, "Nb121–Cl125": 2.71, "O111–Ga104": 1.93}, "bonded_neighbours_Å": {"Ga104": "O116 1.80, O98 1.80, O111 1.93, Cl125 2.21", "O111": "Nb121 1.88, Ga104 1.93, Ga85 2.22", "Nb121": "O111 1.88, Cl126 2.29, Cl123 2.31, Cl124 2.31, Cl122 2.59, Cl125 2.71", "Cl125": "Ga104 2.21, Nb121 2.71"}, "bader_charges_e": {"Ga104": 1.89, "O111": -1.17, "Nb121": 2.52, "Cl125": -0.57, "sum over the atoms from the gas": -0.08}, "gap_eV": {"r²SCAN+rVV10": 0.66, "HSE06-D3(BJ)": 1.74}, "dipole_e_Å": 0.06, "other_bonds_since_the_reactants": "Ga101–Cl122 formed"}, {"state": "the saddle", "is": "a saddle", "energy_eV": -3.64, "lengths_Å": {"Cl125–Ga104": 2.2, "Nb121–O111": 1.88, "Nb121–Cl125": 2.75, "O111–Ga104": 1.94}, "angles_deg": {"Nb121–Cl125–Ga104": 78, "O111–Ga104–Cl125": 89, "Cl125–Nb121–O111": 75, "Ga104–O111–Nb121": 112}, "imaginary_wavenumber_per_cm": 27, "bonded_neighbours_Å": {"Ga104": "O116 1.80, O98 1.80, O111 1.94, Cl125 2.20", "O111": "Nb121 1.88, Ga104 1.94, Ga85 2.16", "Nb121": "O111 1.88, Cl126 2.30, Cl124 2.31, Cl123 2.32, Cl122 2.57, Cl125 2.75", "Cl125": "Ga104 2.20, Nb121 2.75"}, "bader_charges_e": {"Ga104": 1.89, "O111": -1.18, "Nb121": 2.52, "Cl125": -0.56, "sum over the atoms from the gas": -0.07}, "gap_eV": {"r²SCAN+rVV10": 0.66, "HSE06-D3(BJ)": 1.73}, "dipole_e_Å": 0.06, "other_bonds_since_the_reactants": "Ga101–Cl122 and Ga107–Cl126 formed"}, {"state": "the path's end", "is": "a minimum", "energy_eV": -4.48, "lengths_Å": {"Cl125–Ga104": 2.27, "Nb121–O111": 1.81, "Nb121–Cl125": 4.91, "O111–Ga104": 1.91}, "bonded_neighbours_Å": {"Ga104": "O116 1.81, O98 1.83, O111 1.91, Cl125 2.27", "O111": "Nb121 1.81, Ga104 1.91", "Nb121": "O111 1.81, O115 1.97, Cl124 2.29, Cl123 2.30, Cl126 2.68, Cl122 2.69", "Cl125": "Ga104 2.27, Ga102 2.36"}, "bader_charges_e": {"Ga104": 1.91, "O111": -1.1, "Nb121": 2.58, "Cl125": -0.56, "sum over the atoms from the gas": -0.12}, "gap_eV": {"r²SCAN+rVV10": 1.58, "HSE06-D3(BJ)": 2.67}, "dipole_e_Å": -0.09, "other_bonds_since_the_reactants": "Ga102–Cl125, Ga103–Cl122, Ga107–Cl126 and O115–Nb121 formed, and Ga85–O111 and Ga107–O115 parted"}]}, "structures": {"about": "Positions in Å of the reacting groups and the atoms that hold them, with the vacuum along +z. The minima and saddles are r²SCAN+rVV10's. The slab is periodic in its plane, so two bonded atoms may be printed a cell apart.", "the path's start": "Ga85 1.46 9.97 12.19; O98 4.37 11.85 12.24; Ga101 1.41 13.07 13.71; Ga102 7.24 13.37 13.40; Ga103 -1.46 10.48 13.45; Ga104 4.53 10.80 13.69; Ga107 -0.02 7.70 13.39; O111 2.82 9.95 13.95; O115 0.11 9.60 13.65; O116 5.89 9.62 13.64; Nb121 2.48 9.69 15.78; Cl122 0.96 11.78 15.61; Cl123 4.19 8.15 15.95; Cl124 2.56 10.28 18.01; Cl125 4.41 11.60 15.75; Cl126 0.86 8.09 16.06", "the saddle": "Ga85 1.47 9.97 12.18; O98 4.37 11.84 12.24; Ga101 1.40 13.07 13.69; Ga102 7.24 13.37 13.40; Ga103 -1.45 10.47 13.46; Ga104 4.52 10.80 13.70; Ga107 -0.02 7.69 13.39; O111 2.79 9.95 13.90; O115 0.12 9.60 13.67; O116 5.88 9.62 13.65; Nb121 2.35 9.67 15.71; Cl122 0.91 11.79 15.59; Cl123 4.09 8.15 15.90; Cl124 2.44 10.22 17.95; Cl125 4.33 11.59 15.75; Cl126 0.78 8.01 16.03", "the path's end": "Ga85 1.39 10.04 12.05; O98 4.39 11.82 12.31; Ga101 1.48 13.34 13.37; Ga102 7.17 13.08 13.71; Ga103 -1.37 10.87 13.80; Ga104 4.71 10.98 13.90; Ga107 -0.04 7.43 13.56; O111 2.96 10.84 14.64; O115 0.47 10.06 13.74; O116 5.85 9.57 13.72; Nb121 1.55 9.99 15.38; Cl122 -0.48 11.74 15.69; Cl123 2.81 8.07 15.50; Cl124 1.72 10.55 17.60; Cl125 6.04 11.97 15.46; Cl126 -0.41 8.18 15.66"}, "notes_on_the_results": {"doubts": ["One of the potential's lowest adsorbed complexes reacted as DFT relaxed it, by this step or another, so there may be a way with no barrier.", "In the path's end the slab's own bonds Ga85–O111 and Ga107–O115 have also parted, and its energy includes that rebuilding."]}, "run_times": ["search for a molecule's low forms with the learned potential OrbMol-v2 (6 atoms): 24 s on 8 vCPUs (AMD EPYC).", "search for the step's paths with the learned potential PET-MAD and D3(BJ) (126 atoms): 5,301 s on 16 vCPUs (AMD EPYC).", "r²SCAN+rVV10 relaxation, with the learned potential PET-MAD choosing the steps, 8 runs (120 to 126 atoms): 42 to 485 s each on 16 vCPUs (AMD EPYC, Intel Xeon).", "r²SCAN+rVV10 single point, with a search for lower electronic states, 11 runs (120 to 126 atoms): 89 to 387 s each on 16 vCPUs (AMD EPYC, AMD EPYC 9755, Intel Xeon, Intel Xeon 6975P-C).", "r²SCAN+rVV10 relaxation of a molecule in the DFT code, with the learned potential PET-MAD choosing the steps (6 atoms): 31 s on 8 vCPUs (AMD EPYC).", "r²SCAN+rVV10 single point of a molecule in the DFT code, with a search for lower electronic states (6 atoms): 42 s on 8 vCPUs (AMD EPYC).", "r²SCAN+rVV10 search for saddles and their ends in the DFT code, with the learned potential PET-MAD choosing the steps (126 atoms): 2,900 s on 16 vCPUs (Intel Xeon).", "search for the lowest product with the learned potential PET-MAD and D3(BJ) (126 atoms): 532 s on 16 vCPUs (AMD EPYC).", "rev-vdW-DF2 single point, with a search for lower electronic states, 2 runs (120 to 126 atoms): 53 to 161 s each on 16 vCPUs (AMD EPYC, Intel Xeon).", "RPBE single point, with a search for lower electronic states, 2 runs (120 to 126 atoms): 41 to 172 s each on 16 vCPUs (AMD EPYC, Intel Xeon).", "HSE06-D3(BJ) single point, with a search for lower electronic states, 2 runs (120 to 126 atoms): 236 to 433 s each on 16 vCPUs (AMD EPYC, Intel Xeon).", "ωB97M-V single point, with a search for lower electronic states (126 atoms): 1,882 s on 16 vCPUs (Intel Xeon).", "rev-vdW-DF2 single point of a molecule in the DFT code, with a search for lower electronic states (6 atoms): 33 s on 8 vCPUs (AMD EPYC).", "RPBE single point of a molecule in the DFT code, with a search for lower electronic states (6 atoms): 17 s on 8 vCPUs (Intel Xeon).", "HSE06-D3(BJ) single point of a molecule in the DFT code, with a search for lower electronic states (6 atoms): 39 s on 8 vCPUs (AMD EPYC).", "rev-vdW-DF2 single points on 3 structures in the DFT code, with a search for lower electronic states (126 atoms): 279 s on 16 vCPUs (Intel Xeon).", "RPBE single points on 3 structures in the DFT code, with a search for lower electronic states (126 atoms): 96 s on 16 vCPUs (AMD EPYC).", "HSE06-D3(BJ) single points on 3 structures in the DFT code, with a search for lower electronic states (126 atoms): 1,781 s on 16 vCPUs (Intel Xeon).", "r²SCAN+rVV10 force constants by finite differences in the DFT code, 4 runs (120 to 126 atoms): 247 to 1,942 s each on 16 vCPUs (AMD EPYC, Intel Xeon).", "r²SCAN+rVV10 force constants by finite differences in the DFT code (6 atoms): 117 s on 8 vCPUs (AMD EPYC)."]}